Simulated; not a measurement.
{"reaction": "Si(NMe2)3(NiPr2) → SiH(NMe2)3 + iPrN=CMe2", "what": "β-Hydride elimination from NiPr2 in (diisopropylamino)tris(dimethylamino)silane, in the gas", "ligands": {"NMe2": "dimethylamido", "NiPr2": "diisopropylamido"}, "about": "Each species is calculated as one uncharged molecule in vacuum, in its lowest form found, whatever its form in a real solid, liquid or vapour. Molecules are chosen to fill series, and some have never been made.", "series": ["β-Hydride elimination from NiPr2 in M(NMe2)3(NiPr2), in the gas", "β-Hydride elimination from X in Si(NMe2)3X, in the gas", "β-Hydride elimination from NiPr2 in Si(NiPr2)Z3, in the gas"], "method": {"program": "The DFT code, in Gaussian basis sets, with all electrons and scalar relativity (X2C).", "structures": "Shapes, conformers and spins were searched with the learned potential OrbMol-v2. The lowest few of each spin were then relaxed in PBE0-D3(BJ), which also gave the harmonic vibrations. That used x2c-TZVPPall on C and H, and the energies' basis on other atoms.", "energies": "Single points on those structures, each with a search for lower electronic states, in x2c-TZVPPall (quadruple zeta from K on) with added diffuse functions, and with no counterpoise correction. Open shells are unrestricted, and so is a singlet where that lowers it. Each species has the spin that is lowest in ωB97M-V, which is the main method. ωB97M(2) is a double hybrid.", "CCSD(T)": "On restricted Hartree–Fock orbitals, in x2c-TZVPPall, plus MP2's change on going to x2c-QZVPPall with added diffuse functions. Hf to Hg instead have cc-pwCVTZ-PP and cc-pwCVQZ-PP, with core potentials. The valence is correlated, with any shells just under it, and the rest is frozen. It isn't extrapolated to a complete basis.", "thermal_terms": "An ideal gas at 1 bar, of rigid rotors with PBE0-D3(BJ)'s unscaled harmonic vibrations. The entropy of modes under about 100 cm⁻¹ is damped by Grimme's formula. Only one conformer counts, so entropies and free energies of floppy molecules are rough. All the methods share these terms, and the spin–orbit shift.", "charges_and_bond_orders": "Intrinsic charges and spin populations come from the DFT code's own form of intrinsic atomic orbitals, and bond orders are Wiberg–Mayer indices in similar orbitals.", "spin_orbit_coupling": "Only degenerate radicals' first-order lowering is counted, from their PBE0 orbitals, or for a free atom from the DFT code's built-in PBE atom."}, "check_against_measurements": "This kind of step is unchecked, as the check had no such case. On 16 measured enthalpies of reductive elimination (of H2, CH4, SiH4 or a halogen, mostly from groups 13 and 14), ωB97M-V is off by a mean of 11 kJ/mol (3.7%), and passes the marks that were set beforehand.", "check_of_the_search": "Of 139 random reactions that were searched again, with 2.5 times the effort and other random starts, 0 of 263 species and 2 of 32 saddles came out over 4 kJ/mol lower. The largest fall in a barrier was 41 kJ/mol (13%). The reaction enthalpies moved by a mean of 0.1 kJ/mol (0.04%). That leaves out 1 whose repeat hadn't ended.", "products_less_reactants": {"enthalpy_at_298_K_kJ_per_mol": {"ωB97M-V": 126.7, "PBE0-D3(BJ)": 124.0, "r²SCAN-D4": 114.2, "ωB97M(2)": 120.6, "CCSD(T)": 121.2}, "agreement": "The 5 values agree on its sign. They span 13 kJ/mol, or 10% of ωB97M-V's.", "its_parts_kJ_per_mol": {"ωB97M-V electronic energy": 143.9, "spin–orbit shift": 0.0, "PBE0-D3(BJ) zero-point energy": -20.6, "heating to 298 K": 3.4}, "PBE0-D3(BJ)_entropy_at_298_K_J_per_mol_K": 226, "ωB97M-V_Gibbs_energy_at_1_bar_kJ_per_mol": {"298 K": 59, "500 K": 15, "700 K": -29}, "D3(BJ)_dispersion's_part_of_PBE0's_value_kJ_per_mol": 45.6}, "barrier": {"path": "One step, in the reactant's spin, in which a hydrogen moves from the ligand's β carbon to the centre, through a four-membered ring. No other mechanism was searched, and one may be faster.", "search": "It's the lowest found in 48 tries with the learned potential OrbMol-v2, refined in PBE0-D3(BJ). It was followed downhill to both sides in PBE0-D3(BJ) too.", "check_against_measurements": "This reaction counts as unchecked, as the check had too few cases like it. A check on 9 measured activation energies (of β-hydride elimination from alkyls of B, Al and Ga, and of the decay of SiH4, Si2H6 and GeH4) missed its marks, as only 5 gave a saddle in PBE0. With ωB97M-V added for such saddles, 9 of the same cases give one, and ωB97M-V is off by a mean of 10 kJ/mol (6.3%), and most on Si2H6, whose saddle lies under its products. Its changes between like molecules are 83% off, and too few are clear for a verdict.", "from_the_separate_reactants_to_the_saddle_without_tunnelling": {"enthalpy_at_298_K_kJ_per_mol": {"ωB97M-V": 309.9, "PBE0-D3(BJ)": 300.7, "r²SCAN-D4": 288.0, "ωB97M(2)": 309.2, "CCSD(T)": 311.4}, "agreement": "The 5 values agree on its sign. They span 23 kJ/mol, or 8% of ωB97M-V's.", "its_parts_kJ_per_mol": {"ωB97M-V electronic energy": 326.2, "spin–orbit shift": 0.0, "PBE0-D3(BJ) zero-point energy": -14.4, "heating to 298 K": -1.8}, "PBE0-D3(BJ)_entropy_at_298_K_J_per_mol_K": -12, "ωB97M-V_Gibbs_energy_at_1_bar_kJ_per_mol": {"298 K": 314, "500 K": 316, "700 K": 318}, "D3(BJ)_dispersion's_part_of_PBE0's_value_kJ_per_mol": -0.2}, "saddle_in_PBE0-D3(BJ)": {"imaginary_wavenumber_cm⁻¹": 495, "breaking": [{"bond": "C–H", "length_Å": 1.865, "order": 0.14}, {"bond": "Si–N", "length_Å": 2.016, "order": 0.43}], "forming": [{"bond": "Si–H", "length_Å": 1.627, "order": 0.51}], "moving_hydrogen's_intrinsic_charge_e": -0.27, "centre's_intrinsic_charge_e": 1.3, "atoms_Å": "Si 0.000 0.000 0.000; C 0.236 1.566 2.262; N -0.645 1.116 1.214; C -1.773 1.988 1.085; H 1.154 0.977 2.283; H -0.238 1.484 3.252; H 0.526 2.620 2.137; H -2.402 1.980 1.989; H -2.392 1.702 0.237; H -1.472 3.040 0.935; C 0.147 -1.491 2.423; N 0.449 -1.342 1.021; C 1.332 -2.396 0.591; H -0.273 -2.486 2.628; H -0.569 -0.744 2.750; H 1.052 -1.397 3.041; H 1.565 -2.297 -0.467; H 0.877 -3.385 0.745; H 2.274 -2.385 1.158; C 2.272 0.619 -1.548; N 1.217 1.074 -0.685; C 1.242 2.507 -0.565; H 2.202 -0.456 -1.709; H 2.234 1.112 -2.533; H 3.260 0.837 -1.121; H 1.220 2.981 -1.559; H 2.154 2.865 -0.066; H 0.386 2.870 -0.005; C -2.978 -1.147 1.261; C -2.963 -1.048 -0.250; C -4.248 -0.403 -0.760; N -1.822 -0.311 -0.806; C -1.362 -0.681 -1.986; C -1.712 -1.975 -2.651; C -0.807 0.350 -2.912; H -3.895 -1.653 1.568; H -2.134 -1.726 1.622; H -2.953 -0.168 1.734; H -2.939 -2.076 -0.625; H -5.121 -0.971 -0.429; H -4.266 -0.354 -1.850; H -4.340 0.616 -0.378; H 0.334 -0.968 -1.264; H -1.038 -2.154 -3.486; H -2.731 -1.928 -3.047; H -1.659 -2.813 -1.959; H 0.014 -0.040 -3.512; H -1.629 0.616 -3.589; H -0.491 1.246 -2.385"}}, "rates": {"method": "Transition-state theory for this one path, with no tunnelling or recrossing. It's capped where the step or its reverse would outrun the collisions of hard spheres 5 Å across. It's the forward rate alone, in the high-pressure limit, so a small molecule at a reactor's pressure can be far slower, and a surface far faster. The rates aren't checked against measurements, and an error of 10 kJ/mol changes one 8-fold at 300 °C. The methods share their entropies, whose error can be tenfold too, and isn't in the spread.", "200 °C": {"log10_of_the_rate_per_s": {"ωB97M-V": -21.8, "PBE0-D3(BJ)": -20.8, "r²SCAN-D4": -19.4, "ωB97M(2)": -21.8, "CCSD(T)": -22.0}, "spread_across_methods_in_powers_of_ten": 2.6, "in_ωB97M-V": {"set_by": "the saddle", "ΔH_kJ_per_mol": 309, "log10_of_the_prefactor_of_exp(−ΔH/RT)_per_s": 12.3}}, "300 °C": {"log10_of_the_rate_per_s": {"ωB97M-V": -15.8, "PBE0-D3(BJ)": -14.9, "r²SCAN-D4": -13.8, "ωB97M(2)": -15.7, "CCSD(T)": -15.9}, "spread_across_methods_in_powers_of_ten": 2.1, "in_ωB97M-V": {"set_by": "the saddle", "ΔH_kJ_per_mol": 309, "log10_of_the_prefactor_of_exp(−ΔH/RT)_per_s": 12.4}}, "400 °C": {"log10_of_the_rate_per_s": {"ωB97M-V": -11.5, "PBE0-D3(BJ)": -10.8, "r²SCAN-D4": -9.8, "ωB97M(2)": -11.5, "CCSD(T)": -11.6}, "spread_across_methods_in_powers_of_ten": 1.8, "in_ωB97M-V": {"set_by": "the saddle", "ΔH_kJ_per_mol": 309, "log10_of_the_prefactor_of_exp(−ΔH/RT)_per_s": 12.4}}}, "species": [{"species": "Si(NMe2)3(NiPr2)", "name": "(diisopropylamino)tris(dimethylamino)silane", "formula": "C12H32N4Si", "spin": "singlet", "starts_relaxed": {"by the learned potential": 48, "by DFT, until clearly higher": 1}, "in_PBE0-D3(BJ)": {"bonds_to_the_centre": [{"ligand": "NMe2", "count": 3, "distances_Å": {"Si–N": 1.728}, "bond_order": 0.8, "relaxed_force_constant_N_per_m": 398, "ligand's_intrinsic_charge_e": -0.38}, {"ligand": "NiPr2", "count": 1, "distances_Å": {"Si–N": 1.732}, "bond_order": 0.84, "relaxed_force_constant_N_per_m": 391, "ligand's_intrinsic_charge_e": -0.34}], "angles_degrees": {"N–Si–N": [103, 105, 110, 111, 113, 115]}, "centre's_charge_e": {"intrinsic": 1.47, "Bader": 3.15}, "dipole_moment_D": 0.29, "highest_filled_level_eV": -5.77, "orbital_gap_eV": 5.53, "zero_point_energy_kJ_per_mol": 1171.7, "entropy_at_298_K_J_per_mol_K": 654, "strongest_harmonic_infrared_bands_[cm⁻¹,km/mol]": [[1022, 347], [1328, 204], [2967, 166], [2975, 455], [3004, 324]], "atoms_Å": "Si 0.000 0.000 0.000; C -0.634 0.186 2.702; N -0.550 0.826 1.416; C -1.110 2.150 1.431; H -0.113 -0.769 2.700; H -1.674 0.002 3.012; H -0.173 0.812 3.477; H -2.188 2.148 1.654; H -0.966 2.641 0.470; H -0.625 2.767 2.200; C 0.905 -2.415 1.091; N 1.191 -1.178 0.416; C 2.604 -0.940 0.280; H 1.286 -3.280 0.528; H -0.169 -2.549 1.217; H 1.367 -2.453 2.089; H 2.788 -0.051 -0.318; H 3.094 -1.786 -0.220; H 3.100 -0.807 1.253; C 0.694 1.304 -2.379; N 0.700 1.260 -0.943; C 1.558 2.263 -0.366; H -0.020 0.588 -2.776; H 0.404 2.301 -2.739; H 1.682 1.079 -2.808; H 1.216 3.276 -0.622; H 2.593 2.174 -0.727; H 1.573 2.177 0.721; C -3.369 -0.561 0.398; C -2.630 -0.435 -0.929; C -2.787 0.957 -1.525; N -1.233 -0.871 -0.849; C -0.940 -2.105 -1.583; C -1.761 -3.295 -1.093; C -1.094 -1.969 -3.096; H -4.433 -0.349 0.267; H -3.267 -1.569 0.800; H -2.972 0.137 1.134; H -3.124 -1.119 -1.624; H -3.844 1.221 -1.604; H -2.347 1.004 -2.521; H -2.301 1.713 -0.908; H 0.111 -2.326 -1.386; H -1.420 -4.213 -1.576; H -2.822 -3.180 -1.329; H -1.671 -3.425 -0.015; H -0.885 -2.923 -3.584; H -2.109 -1.677 -3.375; H -0.405 -1.230 -3.504"}}, {"species": "SiH(NMe2)3", "name": "tris(dimethylamino)silane (3DMAS)", "formula": "C6H19N3Si", "spin": "singlet", "starts_relaxed": {"by the learned potential": 32, "by DFT, until clearly higher": 3}, "in_PBE0-D3(BJ)": {"bonds_to_the_centre": [{"ligand": "H", "count": 1, "distances_Å": {"Si–H": 1.49}, "bond_order": 0.85, "relaxed_force_constant_N_per_m": 272, "ligand's_intrinsic_charge_e": -0.19}, {"ligand": "NMe2", "count": 3, "distances_Å": {"Si–N": 1.72}, "bond_order": 0.83, "relaxed_force_constant_N_per_m": 409, "ligand's_intrinsic_charge_e": -0.37}], "angles_degrees": {"H–Si–N": [104, 118], "N–Si–N": [106, 120]}, "centre's_charge_e": {"intrinsic": 1.27, "Bader": 3.05}, "dipole_moment_D": 0.65, "highest_filled_level_eV": -5.84, "orbital_gap_eV": 5.58, "zero_point_energy_kJ_per_mol": 676.4, "entropy_at_298_K_J_per_mol_K": 493, "strongest_harmonic_infrared_bands_[cm⁻¹,km/mol]": [[1024, 388], [1248, 169], [1331, 208], [2979, 543], [3016, 316]], "atoms_Å": "Si 0.000 0.000 0.000; H -1.024 0.821 -0.705; C -0.105 -2.627 0.868; N -0.744 -1.541 0.170; C -1.816 -1.969 -0.690; H -0.821 -3.164 1.503; H 0.692 -2.250 1.511; H 0.335 -3.361 0.178; H -1.476 -2.673 -1.464; H -2.604 -2.472 -0.115; H -2.267 -1.111 -1.192; C 1.424 1.523 1.830; N 0.462 0.478 1.583; C -0.320 0.158 2.751; H 0.942 2.440 2.196; H 2.155 1.215 2.589; H 1.965 1.768 0.916; H -1.063 -0.602 2.516; H -0.846 1.041 3.141; H 0.318 -0.223 3.560; C 1.340 0.556 -2.359; N 1.406 0.160 -0.977; C 2.662 -0.445 -0.613; H 2.116 1.296 -2.594; H 1.482 -0.294 -3.043; H 0.372 1.007 -2.580; H 2.868 -1.353 -1.198; H 3.498 0.248 -0.779; H 2.662 -0.717 0.443"}}, {"species": "iPrN=CMe2", "name": "N-isopropyl-2-propanimine", "formula": "C6H13N", "smiles": "CC(C)=NC(C)C", "spin": "singlet"}], "run_times": ["search over shapes, conformers and spins, with the learned potential OrbMol-v2, 3 runs (20 to 49 atoms): 51 to 252 s each on 4 vCPUs (AMD EPYC, Intel Xeon).", "PBE0-D3(BJ) relaxations and vibrations, in the DFT code, 2 runs (29 to 49 atoms): 75 to 583 s each on 16 vCPUs (AMD EPYC).", "single points in four functionals, with PBE0's charges and bond orders, in the DFT code, 3 runs (29 to 49 atoms): 69 to 611 s each on 16 vCPUs (AMD EPYC).", "PBE0-D3(BJ) relaxations and vibrations, in the DFT code (20 atoms): 37 s on 8 vCPUs (AMD EPYC).", "single points in four functionals, with PBE0's charges and bond orders, in the DFT code (20 atoms): 65 s on 8 vCPUs (AMD EPYC).", "CCSD(T) in a triple-zeta basis, and MP2 in a quadruple-zeta one, in the DFT code, 3 runs (29 to 49 atoms): 32 to 276 s each on one H200.", "CCSD(T) in a triple-zeta basis, and MP2 in a quadruple-zeta one, in the DFT code (20 atoms): 142 s on 16 vCPUs (AMD EPYC).", "search for the saddle point, with the learned potential OrbMol-v2 (49 atoms): 4,767 s on 4 vCPUs (AMD EPYC).", "PBE0-D3(BJ) saddle search and vibrations, in the DFT code (49 atoms): 1,578 s on 16 vCPUs (Intel Xeon)."]}